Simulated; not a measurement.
{"formula": "La8Bi4SbTe3", "space_group": "R-3m", "property": "surface energy and work function", "of": {"face": "(0 1 -1 2)", "terminations": ["La4Bi2SbTe, with La4Bi2Te2 at 3.28 Å beneath it as cut", "La4Bi2Te2, with La4Bi2SbTe at 3.28 Å beneath it as cut"]}, "method": {"name": "r²SCAN+rVV10 on a slab", "program": "dft", "known_error": "In our r²SCAN tests, work functions were 0.2 eV too low on average and up to 0.7 (37 faces of 16 crystals), and five elements' mean surface energies within 21% of measurement; compounds' are untested."}, "notes": ["The surface stress is rough: in our test on one face of a metal, it went from 0.8 to 1.9 N/m with the mesh and the thickness.", "The cut breaks 4.7 La–Bi (3.26 to 3.30 Å), 3.5 La–Te (3.29 Å) and 1.2 La–Sb (3.25 Å) bonds per nm², for the two new faces together.", "The slab's two sides differ, so its energy and stress are their means, and any pair of numbers is in the order of the terminations.", "The slab is bare and stoichiometric. A learned potential (PET-OMat) chose its cut and starting positions, from which r²SCAN+rVV10 relaxed it, with its middle held. A reconstruction may have been missed, and no other thickness was tried.", "The values leave out spin–orbit coupling."], "values": {"mean_surface_energy_J_per_m2": 0.63, "work_function_eV": [3.19, 3.04], "mean_tensile_surface_stress_averaged_over_directions_N_per_m": 0.9, "outer_atoms_move_out_from_slab_middle_A": [{"La": -0.12, "Sb": 0.06, "Bi": 0.12, "Te": 0.07}, {"La": -0.15, "Te": 0.09, "Bi": 0.16}]}, "structure": {"cell": {"a": 9.277, "c": 22.65}, "sites": [["La", "6c", 0, 0, 0.251], ["La", "18h", 0.1649, 0.8351, 0.5833], ["Bi", "3a", 0, 0, 0], ["Bi", "9e", 0.5, 0, 0], ["Sb", "3b", 0, 0, 0.5], ["Te", "9d", 0.5, 0, 0.5]], "relaxed_in": "r²SCAN+rVV10", "starting_structure": "a calculated one from the Alexandria database", "slab": {"atoms": 32, "thickness_A": 13.1, "surface_cell": {"a": 9.26, "b": 9.28, "gamma": 90.0}}}, "ground_state": {"method": "r²SCAN+rVV10", "program": "dft", "energy_above_hull_meV_per_atom": 4, "magnetic_order": "none"}, "run_times": {"this_property": ["The learned potential PET-OMat, first guess at the structure, which DFT may not use (16 atoms): 12 s on 4 vCPUs (AMD EPYC).", "The learned potential PET-OMat, screening and relaxations of candidate slabs, 3 runs (at most 112 atoms): from 24 s (1 face) to 1.8 min (13 faces) on 16 vCPUs, summing to 2.8 min.", "r²SCAN+rVV10 relaxation in a fixed cell, 4 runs (32 atoms, 16 k-points, cell with vacuum): from 1.9 min (5 steps) to 2.7 min (6 steps) on 16 vCPUs (Intel Xeon), summing to 9.2 min.", "r²SCAN+rVV10 single point, 7 runs: from 34 s (16 atoms, 324 k-points) to 2.8 min (32 atoms, 36 k-points, cell with vacuum) on 16 vCPUs (Intel Xeon), summing to 13 min.", "Together these used 6.7 vCPU-hours.", "These runs were for 4 cuts of its faces together."]}}